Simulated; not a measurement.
{"formula": "FeVO4·H2O", "space_group": "P-1", "property": "surface energy and band edges", "of": {"face": "(1 -1 0)", "termination": "H (out of OH2), with OH (out of OH2) at 0.19 Å and O at 0.65 Å beneath it as cut"}, "method": {"name": "r²SCAN+U (U = 2.5 eV on Fe and 1 eV on V) on a slab, with HSE06 for the band edges that are marked so", "program": "dft", "known_error": "Magnets with a gap are untested, and on ten faces of other crystals ionisation energies were on average 0.8 eV too low in r²SCAN and 0.4 eV off in HSE06, and up to 1.7 and 1.1 too low. No slab in those tests had a U."}, "notes": ["The slab was started in the crystal's magnetic order, and no other was tried at the face.", "The band edges are the crystal's own, and leave out the face's states in the gap.", "The moments are sizes, for each element's outermost atoms, however deep those lie. Each is within a sphere whose radius is about 0.4 of its atom's shortest bond, so a change in that bond at the face changes the value by that alone.", "The cut isn't flat, but goes round some atoms.", "With a U, the d or f electrons at a face may have several states, and no other was sought.", "The slab is bare and stoichiometric. A learned potential (PET-OMat) chose its cut and starting positions, from which r²SCAN+U relaxed it, with its middle held. A reconstruction may have been missed.", "The remaining notes are on the crystal's structure and ground state.", "In our tests on oxides, the gap in r²SCAN with a U missed measured ones by 0.5 eV on average, and was about as often too wide as too narrow.", "r²SCAN+U can choose the wrong magnetic order, or give one to a crystal that really has none."], "structure": {"cell": {"a": 5.478, "b": 5.654, "c": 6.654, "alpha": 100.65, "beta": 95.08, "gamma": 107.22}, "sites": [["Fe", "2i", 0.1354, 0.2206, 0.2006], ["V", "2i", 0.2407, 0.3772, 0.7454], ["O", "2i", 0.1192, 0.2631, 0.4956], ["O", "2i", 0.1237, 0.1365, 0.8811], ["O", "2i", 0.1456, 0.6334, 0.8353], ["O", "2i", 0.4095, 0.0344, 0.237], ["O", "2i", 0.4276, 0.5294, 0.2221], ["H", "2i", 0.3709, 0.8507, 0.2063], ["H", "2i", 0.4206, 0.8892, 0.8003]], "relaxed_in": "r²SCAN+U (U = 2.5 eV on Fe and 1 eV on V)", "starting_structure": "a measured one from the Crystallography Open Database", "slab": {"atoms": 180, "thickness_A": 22.4, "surface_cell": {"a": 6.65, "b": 13.21, "gamma": 103.4}}}, "values": {"surface_energy_J_per_m2": 0.42, "ionisation_energy_eV": 7.5, "electron_affinity_eV": 4.84, "ionisation_energy_hse06_eV": 8.26, "electron_affinity_hse06_eV": 4.58, "gap_at_face_eV": 2.38, "filled_surface_states_above_valence_top_eV": 0.29, "tensile_surface_stress_averaged_over_directions_N_per_m": 0.8, "outer_atoms_move_out_from_slab_middle_A": {"H": -0.02}, "moment_within_spheres_of_topmost_atoms_μB": {"Fe": 3.87}, "their_moment_within_spheres_in_the_crystal_μB": {"Fe": 3.98}}, "ground_state": {"method": "r²SCAN+U", "program": "dft", "energy_above_hull_meV_per_atom": 0, "magnetic_order": "antiferromagnetic"}, "notes_on_the_results": {"notes": ["The cut breaks 4.7 Fe–O (1.97 Å) bonds per nm², besides 4.7 H···O (1.95 Å) hydrogen bonds, for the two new faces together."]}, "run_times": {"this_property": ["The learned potential PET-OMat, first guess at the structure, which DFT may not use (36 atoms): 16 s on 4 vCPUs (AMD EPYC).", "The learned potential PET-OMat, screening and relaxations of candidate slabs, 5 runs: from 10 s (at most 96 atoms) to 11 min (at most 200 atoms, 9 faces) on 16 vCPUs, summing to 26 min.", "r²SCAN+U relaxation in a fixed cell, 6 runs (6 k-points, spin-polarised, cell with vacuum): from 39 s (72 atoms, 6 steps) to 5.7 min (180 atoms, 6 steps) on 16 vCPUs, summing to 15 min.", "r²SCAN+U single point, 12 runs (spin-polarised): from 9 s (36 atoms, 40 k-points) to 5.0 min (180 atoms, 8 k-points, cell with vacuum) on 16 vCPUs, summing to 15 min.", "r²SCAN+U single point with band energies, 4 runs (spin-polarised): from 9 s (36 atoms, 24 k-points, bands at 1 k-point) to 10 min (180 atoms, 8 k-points, bands at 17 k-points, cell with vacuum) on 16 vCPUs (Intel Xeon), summing to 19 min.", "HSE06 single point with band energies (36 atoms, 24 k-points, bands at 5 k-points, spin-polarised): 58 s on 16 vCPUs (AMD EPYC).", "HSE06 single point, 3 runs (spin-polarised, cell with vacuum): from 2.9 min (108 atoms, 2 k-points) to 5.1 min (72 atoms, 6 k-points) on 16 vCPUs (Intel Xeon), summing to 11 min.", "Together these used 23 vCPU-hours.", "These runs were for 3 cuts of its faces together."]}}